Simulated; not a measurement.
{"formula": "Zr6FeGa2", "space_group": "P-62m", "property": "surface energy and work function", "of": {"face": "(1 0 -1 0)", "termination": "Zr, with Ga at 0.47 Å beneath it as cut"}, "method": {"name": "r²SCAN on a slab", "program": "dft", "known_error": "In our r²SCAN tests on four faces of Fe and Ni, work functions were 0.25 to 1.0 eV too low, and Fe's mean surface energy matched measurement; other magnets' are untested."}, "notes": ["The slab was started in the crystal's magnetic order, and no other was tried at the face.", "The surface stress is rough: in our test on one face of a metal, it went from 0.8 to 1.9 N/m with the mesh and the thickness.", "The moments are sizes, for each element's outermost atoms, however deep those lie. Each is within a sphere whose radius is about 0.4 of its atom's shortest bond, so a change in that bond at the face changes the value by that alone.", "The cut breaks 22.8 Zr–Ga (2.92 to 3.00 Å) and 15.2 Zr–Zr (3.20 Å) bonds per nm², for the two new faces together.", "The slab is bare and stoichiometric. A learned potential (PET-OMat) chose its cut and starting positions, from which r²SCAN relaxed it. A reconstruction may have been missed, and no other thickness was tried.", "The remaining notes are on the crystal's structure and ground state.", "r²SCAN puts the magnetic metals Cr, Fe and Co too low in energy beside many of their compounds, so one that has been made can seem unstable, most of all where that element is among its competing phases.", "r²SCAN can give a metal moments that are too large, or that the real one lacks, and can choose the wrong order."], "values": {"surface_energy_J_per_m2": 1.73, "work_function_eV": 3.74, "tensile_surface_stress_averaged_over_directions_N_per_m": -0.4, "outer_atoms_move_out_from_slab_middle_A": {"Zr": -0.25}, "moment_within_spheres_of_topmost_atoms_μB": {"Fe": 1.2}, "their_moment_within_spheres_in_the_crystal_μB": {"Fe": 1.37}}, "structure": {"cell": {"a": 7.844, "c": 3.363}, "sites": [["Zr", "3f", 0.4021, 0, 0], ["Zr", "3g", 0.7501, 0, 0.5], ["Fe", "1a", 0, 0, 0], ["Ga", "2d", "1/3", "2/3", 0.5]], "relaxed_in": "r²SCAN", "starting_structure": "a calculated one from the Materials Project", "slab": {"atoms": 18, "thickness_A": 13.6, "surface_cell": {"a": 3.36, "b": 7.84, "gamma": 90.0}}}, "ground_state": {"method": "r²SCAN", "program": "dft", "energy_above_hull_meV_per_atom": 40, "magnetic_order": "antiferromagnetic"}, "run_times": {"this_property": ["The learned potential PET-OMat, first guess at the structure, which DFT may not use (18 atoms): 8 s on 4 vCPUs (Intel Xeon).", "The learned potential PET-OMat, screening and relaxations of candidate slabs, 4 runs: from 29 s (at most 96 atoms, 1 face) to 89 s (at most 96 atoms, 7 faces) on 16 vCPUs, summing to 3.6 min.", "r²SCAN relaxation in a fixed cell, 4 runs (spin-polarised, cell with vacuum): from 1.9 min (18 atoms, 55 k-points, 5 steps) to 12 min (72 atoms, 15 k-points, 7 steps) on 16 vCPUs (AMD EPYC), summing to 25 min.", "r²SCAN single point, 5 runs (spin-polarised): from 1.7 min (18 atoms, 595 k-points) to 4.9 min (36 atoms, 68 k-points, cell with vacuum) on 16 vCPUs (AMD EPYC), summing to 13 min.", "r²SCAN single point, 2 runs (72 atoms, 28 k-points, spin-polarised, cell with vacuum): 5.0 to 7.4 min each on 32 vCPUs (AMD EPYC).", "Together these used 18 vCPU-hours.", "These runs were for 4 cuts of its faces together."]}}